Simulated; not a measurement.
{"formula": "SnS", "space_group": "Cmcm", "property": "point defect", "of": {"defect": "O on S's site"}, "method": {"name": "HSE06 supercell at one k-point, with the atoms held where r²SCAN+rVV10 left them after a search in PBEsol, and corrected for its size", "program": "VASP 6.6.1, with our DFT code for the band gap and the permittivities, and pydefect 0.10.1 for the correction", "known_error": "This sort of defect wasn't checked systematically, but donors' levels deeper than 0.1 eV were 0.3 eV from measured ones on average, and anion vacancies' 0.5 eV."}, "notes": ["An electron that might trap itself beside it wasn't sought. Only the nearest neighbours are listed, so longer bonds may be left out.", "The remaining notes are on the crystal's structure and ground state.", "A real form can lie above another if it is made at high pressure or temperature. DFT can also misrank two forms, as r²SCAN puts rutile above anatase, and hcp Co above bcc."], "caution": "Some of these results are doubtful; see the notes after them.", "values": {"host_band_gap_eV": 0.57, "stable_charges": [0], "transition_levels": []}, "structure": {"cell": {"a": 4.062, "b": 11.565, "c": 4.063}, "sites": [["Sn", "4c", 0, 0.1251, 0.25], ["S", "4c", 0, 0.3476, 0.25]], "relaxed_in": "r²SCAN+rVV10", "starting_structure": "a measured one from the Crystallography Open Database"}, "ground_state": {"method": "r²SCAN+rVV10", "program": "our DFT code", "energy_above_hull_meV_per_atom": 23, "magnetic_order": "none"}, "notes_on_the_results": {"notes": ["By its imaginary polar vibration the perfect crystal would distort at 0 K, and these numbers are for the undistorted form.", "Charges from +2 to −2 were calculated, in a supercell of 48 atoms whose images lie 11.6 Å apart. There, at one mean-value k-point, away from Γ, VASP relaxed 16 defect structures with PBEsol, and then, with r²SCAN+rVV10, the best at each charge that the defect held. A relaxation stops, often at its first step in the second functional, once it is predicted to gain under 4 meV more in the first or 8 meV in the second, and that gain is counted. One that runs out of steps may have up to 50 meV left. The size correction (after Kumagai and Oba) uses a static permittivity taken as 20 to over 200 by axis. In our DFT code's perturbation theory with r²SCAN a polar vibration is imaginary, at 97i cm⁻¹, so the crystal has no static permittivity of its own, and that vibration is taken as real and very soft.", "VASP then ran HSE06 on one of the defect's structures and on the perfect cell, with the atoms held. Those are the states that were stable in r²SCAN or might become so, and the hybrid hasn't tested any other charge. The valence-band top is the perfect cell's highest level, moved by r²SCAN's step from its k-point to the true top, and the gap of 0.6 eV is HSE06's by our DFT code. These values leave out spin–orbit coupling, which narrows the ground state's gap by 0.02 eV.", "The defect is neutral at every Fermi level, with no level found in the gap. No positive state was found to be stable in the gap. No negative state was found to be stable in the gap.", "Counting from the valence-band top, the study from r²SCAN+rVV10's energies, in the same gap, has no level in the gap.", "At a charge of 0, it has 3 Sn at 2.13 to 2.19 Å, where S had 5 Sn at 2.57 to 2.89 Å (of which 2 Sn are now 3.59 Å away), and lies 0.6 Å off the site.", "The remaining notes are on the crystal's structure and ground state.", "The crystal lies 23 meV per atom above another structure of this formula, a measured one (COD 8104281) in space group Pnma.", "In r²SCAN+rVV10, a gap as narrow as this crystal's is often half the real one, or less."]}, "run_times": {"this_property": ["Our DFT code, r²SCAN single point, 2 runs (4 atoms): 4 s (120 k-points) and 5 s (400 k-points) on 4 vCPUs.", "Our DFT code, r²SCAN single point with band energies, 5 runs (4 atoms): from 3 s (240 k-points, bands at 10 k-points) to 15 s (240 k-points, bands at 239 k-points) on 4 vCPUs, summing to 32 s.", "Our DFT code, HSE06 single point with band energies (4 atoms, 300 k-points, bands at 5 k-points): 73 s on 16 vCPUs (AMD EPYC).", "Our DFT code, r²SCAN DFPT Γ-point phonons, permittivity and Born charges with their ground state (4 atoms, 240 k-points, 750-point k-mesh for the density and further k-points of its own for the field's response): 39 s on 16 vCPUs (AMD EPYC).", "pydefect, finite-size charge corrections, 16 runs: 2 to 3 s each on 4 vCPUs, summing to 34 s.", "Its runs, timed or not, include those on the perfect crystal, and the semilocal search for the defect's structures."]}}